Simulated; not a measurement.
{"formula": "BeCdSn2As4", "space_group": "I-4", "property": "Seebeck coefficient against doping and temperature", "of": {"carriers": "electrons"}, "method": {"name": "Boltzmann equation at a constant relaxation time, on HSE06's bands with spin–orbit coupling, as our own script fitted them to its levels and r²SCAN's", "program": "The DFT code and BoltzTraP2 26.3.1", "known_error": "In our tests on 16 doped crystals with gaps under 1 eV in r²SCAN, it missed 66 measured coefficients by 20 μV/K in the median, and nine in ten by under 70."}, "notes": ["BoltzTraP2 interpolated the bands from 207 k-points that symmetry leaves distinct, and misses further points near the edges by about 1 meV.", "Each mass is that of one parabolic band with as many electrons and the same conductivity or Seebeck coefficient. Those are of the electrons alone, and count the undoped crystal's own among them.", "The values without an axis are for grains of all orientations side by side.", "While one sign of carrier conducts, the coefficient depends on how the relaxation time changes with energy, and not on its length. The second set of values has scattering in proportion to the density of states, which in doped crystals missed measurements by more, nearly always falling short, and sometimes had the wrong sign.", "Doping only moves the Fermi level in the static crystal's bands, which is crude at 10²¹ per cm³. Phonon drag and polarons are left out, and whether the crystal can be so doped or so heated isn't calculated.", "The remaining notes are on the crystal's structure and ground state.", "With spin–orbit coupling a gap in r²SCAN+rVV10 is usually too narrow, so it needn't be nearer the real one than the gap without."], "caution": "Some of these results are doubtful; see the notes after them.", "structure": {"cell": {"a": 5.817, "c": 11.733}, "sites": [["Be", "2a", 0, 0, 0], ["Cd", "2c", 0, 0.5, 0.25], ["Sn", "2b", 0, 0, 0.5], ["Sn", "2d", 0, 0.5, 0.75], ["As", "8g", 0.2238, 0.2248, 0.8854]], "relaxed_in": "r²SCAN+rVV10", "starting_structure": "a calculated one from the Open Quantum Materials Database"}, "values": {"net_doping_per_cm3": [1e+18, 1e+19, 1e+20, 1e+21], "seebeck_coefficient_microvolt_per_K": {"300 K": [-186, -104, -56, null], "600 K": [-348, -204, -108, null], "900 K": [-456, -290, -158, null]}, "seebeck_coefficient_with_scattering_by_density_of_states_microvolt_per_K": {"300 K": [-118, 23, -12, null], "600 K": [-215, -48, -5, null], "900 K": [-299, -118, -12, null]}, "seebeck_coefficient_by_axis_microvolt_per_K": {"a": {"300 K": [-186, -107, -58, null], "600 K": [-353, -209, -113, null], "900 K": [-465, -298, -165, null]}, "c": {"300 K": [-184, -96, -47, null], "600 K": [-334, -187, -88, null], "900 K": [-427, -263, -129, null]}}, "conductivity_over_relaxation_time_1e18_per_ohm_m_s": {"300 K": [0.32, 2.2, 12, null], "600 K": [0.22, 1.8, 12, null], "900 K": [0.16, 1.4, 10, null]}, "conductivity_over_relaxation_time_by_axis_1e18_per_ohm_m_s": {"a": {"300 K": [0.35, 2.4, 15, null], "600 K": [0.24, 2.0, 14, null], "900 K": [0.18, 1.6, 13, null]}, "c": {"300 K": [0.25, 1.7, 8.0, null], "600 K": [0.17, 1.3, 7.2, null], "900 K": [0.11, 0.94, 6.1, null]}}, "undoped_seebeck_coefficient_microvolt_per_K": {"600 K": -396, "900 K": -234}, "undoped_seebeck_coefficient_with_scattering_by_density_of_states_microvolt_per_K": {"600 K": -633, "900 K": -417}, "undoped_seebeck_coefficient_by_axis_microvolt_per_K": {"a": {"600 K": -411, "900 K": -265}, "c": {"600 K": -351, "900 K": -141}}, "undoped_conductivity_over_relaxation_time_1e18_per_ohm_m_s": {"600 K": 0.0012, "900 K": 0.031}, "undoped_conductivity_over_relaxation_time_by_axis_1e18_per_ohm_m_s": {"a": {"600 K": 0.0013, "900 K": 0.035}, "c": {"600 K": 0.0009, "900 K": 0.023}}, "undoped_carriers_of_each_sign_per_cm3": {"600 K": 3900000000000000.0, "900 K": 1.4e+17}, "fermi_level_above_the_conduction_band_bottom_eV": {"300 K": [0.03, 0.14, 0.3, null], "600 K": [-0.05, 0.09, 0.28, null], "900 K": [-0.17, 0.02, 0.24, null]}, "conductivity_mass_in_electron_masses": {"300 K": [0.088, 0.13, 0.23, null], "600 K": [0.13, 0.16, 0.24, null], "900 K": [0.18, 0.2, 0.27, null]}, "seebeck_mass_in_electron_masses": {"300 K": [0.085, 0.18, 0.41, null], "600 K": [0.16, 0.23, 0.43, null], "900 K": [0.27, 0.31, 0.47, null]}, "highest_power_factor_over_relaxation_time_1e10_W_per_m_K2_s": {"300 K": 4.0, "600 K": 15, "900 K": 37}, "doping_at_that_power_factor_per_cm3": {"300 K": 6e+19, "600 K": 5e+20, "900 K": 6e+20}, "seebeck_coefficient_at_that_power_factor_microvolt_per_K": {"300 K": -69, "600 K": -64, "900 K": -96}, "with_a_coefficient_of_at_least_100_microvolt_per_K": {"highest_power_factor_over_relaxation_time_1e10_W_per_m_K2_s": {"300 K": 2.9, "600 K": 14, "900 K": 35}, "doping_at_that_power_factor_per_cm3": {"300 K": 1e+19, "600 K": 1e+20, "900 K": 5e+20}, "seebeck_coefficient_at_that_power_factor_microvolt_per_K": {"300 K": -100, "600 K": -101, "900 K": -100}}, "gap_of_these_bands_eV": 0.77}, "ground_state": {"method": "r²SCAN+rVV10", "program": "dft", "energy_above_hull_meV_per_atom": 22, "magnetic_order": "none"}, "notes_on_the_results": {"notes": ["The bands are r²SCAN's, corrected by a fit to HSE06's own levels at 44 k-points. Near the edges the fit misses a point that is left out of it by about 1 meV, on average.", "The bands have a gap of 0.77 eV, against a gap of 0.41 eV in r²SCAN with spin–orbit coupling. HSE06 was made self-consistent on a thin k-mesh, which can widen a narrow gap by about 0.05 eV.", "Within 0.3 eV of their bottom, the conduction bands have minima at Γ (one valley) and at the zone-boundary point k = (0.5, 0.5, 0) (2 valleys, 0.15 eV higher). Here k is in the reciprocal axes of the conventional cell. Valleys with a barrier of under 15 meV between them count as one.", "The undoped crystal's own electrons and holes change the coefficient by 10 μV/K or more up to 10¹⁸ per cm³ at 900 K, and the second set's often at heavier doping and lower temperature too. Those values hang on the gap, and on giving electrons and holes the same relaxation time.", "The undoped values hang on the gap, and the coefficient above all on the assumption that electrons and holes have the same relaxation time. At 600 K they hold only for a perfect crystal, since a real one's defects can outnumber so few carriers. At 300 K the gap is too wide for the sums to give them.", "A null Seebeck coefficient at one doping is where the Fermi level would lie over 0.5 eV beyond the gap, which wasn't calculated.", "The highest power factor is sought among the dopings of 10¹⁷ to 10²¹ per cm³ that give the coefficient the carriers' own sign, and leave the Fermi level within 0.5 eV of the gap. At 600 and 900 K it is still rising at one of those limits. At 300, 600 and 900 K its coefficient is under 100 μV/K in size, so the carriers' own conduction of heat would leave a poor thermoelectric.", "The remaining notes are on the crystal's structure and ground state.", "In r²SCAN+rVV10, a gap as narrow as this crystal's is often half the real one, or less."]}, "run_times": {"this_property": ["r²SCAN single point, 2 runs (8 atoms): 9 s (4×4×4 k-mesh) and 15 s (200 k-points) on 4 vCPUs (AMD EPYC).", "r²SCAN single point with band energies, 2 runs (8 atoms, 128 k-points): 10 s (bands at 3 k-points) and 24 s (bands at 97 k-points) on 4 vCPUs (AMD EPYC).", "r²SCAN+SOC single point with band energies, 5 runs (8 atoms, 5×5×5 k-mesh): from 10 s (bands at 5 k-points) to 37 s (bands at 120 k-points) on 16 vCPUs (AMD EPYC), summing to 98 s.", "Gaussian-process model of a hybrid's correction to the bands, 3 runs: 1 to 2 s each on 4 vCPUs (Intel Xeon), summing to 4 s.", "HSE06+SOC single point with band energies, 2 runs (8 atoms, 16 k-points, light settings): 2.3 min (bands at 17 k-points) and 2.4 min (bands at 22 k-points) on 16 vCPUs (AMD EPYC).", "BoltzTraP2, band interpolation and Boltzmann transport (8 atoms, 14 bands, 207 irreducible k-points): 12 s on 4 vCPUs (Intel Xeon).", "BoltzTraP2, band interpolation and search for valleys (8 atoms, 14 bands, 207 irreducible k-points): 10 s on 4 vCPUs (Intel Xeon).", "Together these used 1.8 vCPU-hours."]}}